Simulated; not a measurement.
{"formula": "CaMg2ZnF8", "space_group": "Cmmm", "property": "Bader charges", "method": {"name": "r²SCAN, with Bader's analysis of the density", "program": "our DFT code", "known_error": "In our tests on over 100 crystals, our DFT code's and VASP's mean charges of an element differed by 0.01 e in the median, and by about 0.3 e at most, in perchlorates, where our DFT code's match a calculation with all the electrons."}, "notes": ["A Bader charge is not an oxidation state: in a salt it's usually smaller, and in an alloy it also counts how the atoms share the space.", "Our own script averages the atoms' charges, and gives any maximum of the density on a bond between two like atoms of a non-metal or metalloid to those atoms.", "The remaining notes are on the crystal's structure and ground state.", "The gap of a halide in r²SCAN is typically 25 to 35% too narrow, by our tests."], "values": {"mean_charges_e": {"Ca": 1.68, "Mg": 1.8, "Zn": 1.53, "F": -0.85}, "mean_basin_volumes_Å3": {"Ca": 11.2, "Mg": 4.6, "Zn": 8.6, "F": 14.7}}, "structure": {"cell": {"a": 6.734, "b": 6.839, "c": 6.356}, "sites": [["Ca", "2a", 0, 0, 0], ["Mg", "4l", 0, 0.5, 0.2587], ["Zn", "2d", 0, 0, 0.5], ["F", "4i", 0, 0.3228, 0], ["F", "4j", 0, 0.3052, 0.5], ["F", "8o", 0.2081, 0, 0.2709]], "relaxed_in": "r²SCAN", "starting_structure": "a calculated one from the Alexandria database"}, "ground_state": {"method": "r²SCAN", "program": "our DFT code", "energy_above_hull_meV_per_atom": 46, "magnetic_order": "none"}, "run_times": {"this_property": ["Our DFT code, r²SCAN single point with Bader charges (12 atoms, 256 k-points): 11 s on 4 vCPUs (AMD EPYC)."]}}